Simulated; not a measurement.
{"formula": "MgZnTe2", "space_group": "Pmn2_1", "property": "band gap under pressure", "method": {"name": "r²SCAN+rVV10, from cells of slightly less and more volume with the shape and atoms relaxed, at 0 K", "program": "dft", "known_error": "In our tests of r²SCAN on nine mostly stiff crystals without moments, the gap's dE/d ln V was on average 1.0 eV from the measured one and its dE/dP 7 meV per GPa, though a soft crystal's error per GPa can be many times that."}, "notes": ["The slopes leave out spin–orbit coupling, which can change them.", "The remaining notes are on the crystal's structure and ground state.", "The gap in r²SCAN+rVV10 is typically 20 to 30% too narrow, by our tests.", "With spin–orbit coupling a gap in r²SCAN+rVV10 is usually too narrow, so it needn't be nearer the real one than the gap without."], "values": {"gap_slope_with_pressure_meV_per_GPa": 104, "gap_slope_with_log_volume_eV": -4.63, "least_direct_gap_slope_with_log_volume_eV": -4.63, "hydrostatic_bulk_modulus_GPa": 44.6}, "structure": {"cell": {"a": 4.408, "b": 8.892, "c": 6.26}, "sites": [["Mg", "2a", 0, 0.1315, 0], ["Zn", "2a", 0, 0.6169, 0.0024], ["Te", "2a", 0, 0.3843, 0.2641], ["Te", "2a", 0, 0.8656, 0.2341]], "relaxed_in": "r²SCAN+rVV10", "starting_structure": "a calculated one from the Alexandria database"}, "ground_state": {"method": "r²SCAN+rVV10", "program": "dft", "energy_above_hull_meV_per_atom": 15, "band_gap_eV": 2.32, "band_gap_with_spin_orbit_eV": 2.07, "magnetic_order": "none"}, "notes_on_the_results": {"notes": ["With 2% less and more volume (steps of 0.02 in ln V), and the shape and atoms relaxed, the pressure changes by +0.93 and −0.85 GPa, which is a bulk modulus of 44.6 GPa. Each 1% of volume changes a by 0.35%, b by 0.32% and c by 0.33%.", "The r²SCAN+rVV10 gap changes by +93 meV when squeezed and by −92 meV when stretched, so dE/d ln V is −4.63 eV and dE/dP is 103.6 meV per GPa.", "The gap stays direct, so the least direct gap has nearly the same slope."]}, "run_times": {"this_property": ["r²SCAN+rVV10 relaxation in a fixed cell, 8 runs (8 atoms, 144 k-points): from 8 s (4 steps) to 23 s (1 step) on 16 vCPUs, summing to 1.8 min.", "r²SCAN+rVV10 single point with band energies, 3 runs (8 atoms, 36 k-points, bands at 36 k-points): 25 to 27 s each on 4 vCPUs (Intel Xeon), summing to 78 s.", "Together these used 34 vCPU-minutes."]}}